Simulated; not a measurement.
{"formula": "Ta5Nb2", "space_group": "I4/mmm", "property": "plasma frequency and Fermi velocity", "method": {"name": "r²SCAN", "program": "The DFT code and BoltzTraP2 26.3.1", "known_error": "In our tests on 28 metals, its plasma frequencies missed the measured ones by 13% in the median and were mostly too high, most of all in the magnets Fe and FeSn, at 1.7 and 2.6 times the measured."}, "notes": ["BoltzTraP2 interpolated the bands from 2436 irreducible k-points. The sums over the Fermi surface are at 300 K, without spin–orbit coupling. The plasma frequency is Drude's, unscreened. All electrons are taken to have one mean free path λ, which isn't calculated. Correlations that make electrons heavier are left out."], "values": {"plasma_frequency_eV": 7.83, "rms_fermi_velocity_1e5_m_per_s": 5.75, "resistivity_times_mean_free_path_1e-16_ohm_m2": 4.84, "lowest_plasma_frequency_eV": 7.04, "highest_plasma_frequency_eV": 8.2, "resistivity_times_mean_free_path_along_best_axis_1e-16_ohm_m2": 4.33, "resistivity_times_mean_free_path_along_worst_axis_1e-16_ohm_m2": 6.35}, "structure": {"cell": {"a": 3.306, "c": 23.092}, "sites": [["Ta", "2a", 0, 0, 0], ["Ta", "4e", 0, 0, 0.1432], ["Ta", "4e", 0, 0, 0.4286], ["Nb", "4e", 0, 0, 0.2853]], "relaxed_in": "r²SCAN", "starting_structure": "a calculated one from the Alexandria database"}, "ground_state": {"method": "r²SCAN", "program": "dft", "energy_above_hull_meV_per_atom": 6, "magnetic_order": "none"}, "notes_on_the_results": {"notes": ["The plasma frequency is 8.20 eV in the ab plane and 7.04 along c, with a root mean square of 7.83.", "The resistivity times λ is 4.33 × 10⁻¹⁶ Ω m² in the ab plane and 6.35 along c, with a harmonic mean of 4.84."]}, "run_times": {"this_property": ["r²SCAN single point with band energies, 2 runs (7 atoms, 400 k-points): 14 s (bands at 72 k-points) and 19 s (bands at 157 k-points) on 4 vCPUs (AMD EPYC).", "r²SCAN single point with band energies, 8 runs (7 atoms, 400 k-points): from 8 s (bands at 320 k-points) to 16 s (bands at 1,218 k-points) on 16 vCPUs, summing to 95 s.", "BoltzTraP2, band interpolation and Boltzmann transport, 5 runs (7 atoms, 11 bands): from 10 s (72 irreducible k-points) to 51 s (2,436 irreducible k-points) on 4 vCPUs (AMD EPYC), summing to 1.7 min.", "Together these used 34 vCPU-minutes."]}}